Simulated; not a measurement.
{"formula": "GaCrSnO6", "space_group": "P4_2nm", "property": "Mössbauer parameters", "of": {"nucleus": "119Sn"}, "method": {"name": "r²SCAN", "program": "dft", "known_error": "In our tests its isomer shifts missed 27 measured ones by 0.12 mm/s on average, and its splittings were typically a quarter off, and too large for tin(II)."}, "notes": ["The parameters are for atoms at rest. Velocities are for the γ ray of 23.87 keV. They are calculated without the U, on the structure and in the magnetic order that r²SCAN+U gave. The splitting has the sign of eQVzz, for the excited level's tabulated quadrupole moment Q of −132 mb (Stone, IAEA, INDC(NDS)-0833, 2021).", "The hyperfine field rests on the calculated magnetic order, leaves out its orbital and dipolar parts, and isn't given as a value. At Sb in Pd₂MnSb it was 15% too large (Phys. Rev. C 13, OSTI 7362589).", "The isomer shift is against CaSnO₃ or SnO₂, from the density at the nucleus by a straight line that is fitted to the measured shifts of 27 sites. How well it ranks similar crystals hasn't been tested.", "Spin–orbit coupling is left out, which can move the gradients at and beside Sn. In our tests it moved some heavy elements' by next to nothing, and Bi's in Bi₂Se₃ by over half.", "The gradients are those of the magnetic state, whose order, uneven filling of the orbitals or slight distortion can give a site a gradient or an asymmetry that the structure's symmetry forbids.", "The remaining notes are on the crystal's structure and ground state.", "r²SCAN+U can choose the wrong magnetic order, or give one to a crystal that really has none."], "caution": "The crystal's structure or ground state is in some doubt; see the notes after the results.", "structure": {"cell": {"a": 4.545, "c": 9.075}, "sites": [["Ga", "2a", 0, 0, 0], ["Cr", "2a", 0, 0, 0.3328], ["Sn", "2a", 0, 0, 0.6663], ["O", "4c", 0.1851, 0.1851, 0.1726], ["O", "4c", 0.1962, 0.1962, 0.4874], ["O", "4c", 0.2119, 0.2119, 0.8376]], "relaxed_in": "r²SCAN+U (U = 1 eV on Cr)", "starting_structure": "a calculated one from the Alexandria database"}, "values": {"sites": {"Sn": {"isomer_shift_mm_per_s": 0.14, "quadrupole_splitting_mm_per_s": -0.52, "Vzz_1e21_V_per_m2": 6.12, "asymmetry": 0.35, "Vzz_axis": "at right angles to c", "contact_hyperfine_field_T": null}}}, "ground_state": {"method": "r²SCAN+U", "program": "dft", "energy_above_hull_meV_per_atom": 123, "magnetic_order": "ferromagnetic", "kind_of_order_is_decided_in_this_method": false}, "notes_on_the_results": {"notes": ["At Sn the calculation gives a contact hyperfine field of +29.0 T, counted as positive along the crystal's net spin moment.", "By Löwdin's projections, Sn's valence shell holds 0.80 s and 1.42 p electrons, of which the p orbital along the axis of Vzz holds 0.46 electrons, and the two across it 0.48 each on average. These counts move charge from anions to cations, so they compare only between sites with like neighbours, and to about 0.03 electron. In our tests an imbalance of under 0.2 electron followed the gradient poorly. In a few test crystals an s electron was worth about +3.6 mm/s of shift, and a p electron −0.4.", "The remaining notes are on the crystal's structure and ground state.", "The magnetic order is undecided, since the lowest states are too close to rank with confidence.", "The electrons with a U may settle in several states, and this is the lowest that a search found in this cell.", "The crystal comes out as a metal with its U, which suits insulators: a U favours moments, and an order of charges or orbitals that would open a gap can be missed."]}, "run_times": {"this_property": ["r²SCAN single point, 3 runs (18 atoms, spin-polarised): from 31 s (75 k-points) to 75 s (192 k-points) on 4 vCPUs (AMD EPYC), summing to 3.0 min.", "r²SCAN single point with electric field gradients (18 atoms, 192 k-points, spin-polarised): 59 s on 4 vCPUs (AMD EPYC).", "Together these used 16 vCPU-minutes."]}}